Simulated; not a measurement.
{"formula": "YCdInCl6", "space_group": "P-31c", "property": "effective masses", "method": {"name": "r²SCAN+rVV10 without spin–orbit coupling or phonons, as the bare bands' conductivity masses, averaged over each edge's carriers at 300 K", "program": "The DFT code and BoltzTraP2 26.3.1", "known_error": "In our tests against HSE06 with spin–orbit coupling, r²SCAN's mean masses were 8% off for the electrons of 12 semiconductors and 13% off for the holes of nine, which were mostly too light."}, "notes": ["A carrier's mass is the harmonic mean over directions.", "The distance to the next band is the least at one k-point, among the states within 0.1 eV of the edge.", "The remaining notes are on the crystal's structure and ground state.", "The gap of a halide in r²SCAN+rVV10 is typically 25 to 35% too narrow, by our tests."], "values": {"electron_mass_mₑ": 0.77, "electron_masses_by_direction_mₑ": {"in the ab plane": 0.64, "along c": 1.3}, "electron_density_of_states_mass_mₑ": 0.76, "effective_density_of_conduction_states_at_300_K_per_cm3": 1.7e+19, "conduction_bottom_at": "Γ", "distance_to_the_next_conduction_band_eV": 0.12, "hole_mass_mₑ": 1.3, "hole_masses_by_direction_mₑ": {"in the ab plane": 1.8, "along c": 0.86}, "hole_density_of_states_mass_mₑ": 2.3, "effective_density_of_valence_states_at_300_K_per_cm3": 8.9e+19, "valence_top_at": "Γ", "distance_to_the_next_valence_band_eV": 0.31}, "structure": {"cell": {"a": 6.863, "c": 13.23}, "sites": [["Y", "2c", "1/3", "2/3", 0.25], ["Cd", "2d", "2/3", "1/3", 0.25], ["In", "2b", 0, 0, 0], ["Cl", "12i", -0.0012, 0.3739, 0.1354]], "relaxed_in": "r²SCAN+rVV10", "starting_structure": "a calculated one from the Alexandria database"}, "ground_state": {"method": "r²SCAN+rVV10", "program": "dft", "energy_above_hull_meV_per_atom": 37, "magnetic_order": "none"}, "run_times": {"this_property": ["r²SCAN+rVV10 single point with band energies, 6 runs (18 atoms, 32 k-points): from 8 s (bands at 12 k-points) to 36 s (bands at 320 k-points) on 16 vCPUs (Intel Xeon), summing to 2.5 min.", "BoltzTraP2, band interpolation and Boltzmann transport (18 atoms, 4 bands, 227 irreducible k-points): 16 s on 4 vCPUs (AMD EPYC).", "Together these used 40 vCPU-minutes."]}}